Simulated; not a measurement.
{"reaction": "SiH3(OMe) → SiH2 + MeOH", "what": "Reductive elimination of H–OMe from methoxysilane, in the gas", "ligands": {"OMe": "methoxo"}, "about": "Each species is calculated as one uncharged molecule in vacuum, in its lowest form found, whatever its form in a real solid, liquid or vapour. Molecules are chosen to fill series, and some have never been made.", "series": ["Reductive elimination of H–OMe from MH3(OMe), in the gas", "Reductive elimination of H–X from SiH3X, in the gas"], "method": {"program": "The DFT code, in Gaussian basis sets, with all electrons and scalar relativity (X2C).", "structures": "Shapes, conformers and spins were searched with the learned potential OrbMol-v2. The lowest few of each spin were then relaxed in PBE0-D3(BJ), which also gave the harmonic vibrations. That used x2c-TZVPPall on C and H, and the energies' basis on other atoms.", "energies": "Single points on those structures, each with a search for lower electronic states, in x2c-TZVPPall (quadruple zeta from K on) with added diffuse functions, and with no counterpoise correction. Open shells are unrestricted, and so is a singlet where that lowers it. Each species has the spin that is lowest in ωB97M-V, which is the main method. ωB97M(2) is a double hybrid.", "CCSD(T)": "On restricted Hartree–Fock orbitals, in x2c-TZVPPall, plus MP2's change on going to x2c-QZVPPall with added diffuse functions. Hf to Hg instead have cc-pwCVTZ-PP and cc-pwCVQZ-PP, with core potentials. The valence is correlated, with any shells just under it, and the rest is frozen. It isn't extrapolated to a complete basis.", "thermal_terms": "An ideal gas at 1 bar, of rigid rotors with PBE0-D3(BJ)'s unscaled harmonic vibrations. The entropy of modes under about 100 cm⁻¹ is damped by Grimme's formula. Only one conformer counts, so entropies and free energies of floppy molecules are rough. All the methods share these terms, and the spin–orbit shift.", "charges_and_bond_orders": "Intrinsic charges and spin populations come from the DFT code's own form of intrinsic atomic orbitals, and bond orders are Wiberg–Mayer indices in similar orbitals.", "spin_orbit_coupling": "Only degenerate radicals' first-order lowering is counted, from their PBE0 orbitals, or for a free atom from the DFT code's built-in PBE atom."}, "check_against_measurements": "This reaction counts as unchecked, as the check had too few cases like it. On 16 measured enthalpies of reductive elimination (of H2, CH4, SiH4 or a halogen, mostly from groups 13 and 14), ωB97M-V is off by a mean of 11 kJ/mol (3.7%), and passes the marks that were set beforehand.", "check_of_the_search": "Of 139 random reactions that were searched again, with 2.5 times the effort and other random starts, 0 of 263 species and 2 of 32 saddles came out over 4 kJ/mol lower. The largest fall in a barrier was 41 kJ/mol (13%). The reaction enthalpies moved by a mean of 0.1 kJ/mol (0.04%). That leaves out 1 whose repeat hadn't ended.", "products_less_reactants": {"enthalpy_at_298_K_kJ_per_mol": {"ωB97M-V": 308.7, "PBE0-D3(BJ)": 316.4, "r²SCAN-D4": 331.2, "ωB97M(2)": 314.3, "CCSD(T)": 312.2}, "agreement": "The 5 values agree on its sign. They span 22 kJ/mol, or 7% of ωB97M-V's.", "its_parts_kJ_per_mol": {"ωB97M-V electronic energy": 314.0, "spin–orbit shift": 0.0, "PBE0-D3(BJ) zero-point energy": -10.3, "heating to 298 K": 5.0}, "PBE0-D3(BJ)_entropy_at_298_K_J_per_mol_K": 149, "ωB97M-V_Gibbs_energy_at_1_bar_kJ_per_mol": {"298 K": 264, "500 K": 233, "700 K": 203}, "D3(BJ)_dispersion's_part_of_PBE0's_value_kJ_per_mol": 5.4}, "barrier": {"path": "One step, in the reactant's spin, in which a hydrogen moves from the centre to the ligand, which leaves. No other mechanism was searched, and one may be faster.", "search": "It's the lowest found in 16 tries with the learned potential OrbMol-v2, refined in PBE0-D3(BJ). It was followed downhill to both sides in PBE0-D3(BJ) too.", "check_against_measurements": "This reaction counts as unchecked, as the check had too few cases like it. A check on 9 measured activation energies (of β-hydride elimination from alkyls of B, Al and Ga, and of the decay of SiH4, Si2H6 and GeH4) missed its marks, as only 5 gave a saddle in PBE0. With ωB97M-V added for such saddles, 9 of the same cases give one, and ωB97M-V is off by a mean of 10 kJ/mol (6.3%), and most on Si2H6, whose saddle lies under its products. Its changes between like molecules are 83% off, and too few are clear for a verdict.", "from_the_separate_reactants_to_the_saddle_without_tunnelling": {"enthalpy_at_298_K_kJ_per_mol": {"ωB97M-V": 315.5, "PBE0-D3(BJ)": 303.8, "r²SCAN-D4": 300.2, "ωB97M(2)": 320.6, "CCSD(T)": 320.1}, "agreement": "The 5 values agree on its sign. They span 20 kJ/mol, or 6% of ωB97M-V's.", "its_parts_kJ_per_mol": {"ωB97M-V electronic energy": 325.2, "spin–orbit shift": 0.0, "PBE0-D3(BJ) zero-point energy": -9.4, "heating to 298 K": -0.3}, "PBE0-D3(BJ)_entropy_at_298_K_J_per_mol_K": 3, "ωB97M-V_Gibbs_energy_at_1_bar_kJ_per_mol": {"298 K": 315, "500 K": 314, "700 K": 312}, "D3(BJ)_dispersion's_part_of_PBE0's_value_kJ_per_mol": -0.3}, "saddle_in_PBE0-D3(BJ)": {"imaginary_wavenumber_cm⁻¹": 1522, "breaking": [{"bond": "Si–H", "length_Å": 1.625, "order": 0.59}, {"bond": "Si–O", "length_Å": 1.87, "order": 0.69}], "forming": [{"bond": "O–H", "length_Å": 1.258, "order": 0.34}], "moving_hydrogen's_intrinsic_charge_e": 0.22, "centre's_intrinsic_charge_e": 0.37, "atoms_Å": "Si 0.000 0.000 0.000; H -0.914 0.974 0.682; H 1.075 -0.239 1.014; H -0.594 -1.102 -1.036; C -2.405 -1.453 0.269; O -1.006 -1.576 0.054; H -2.579 -1.155 1.306; H -2.876 -2.416 0.074; H -2.841 -0.696 -0.391"}}, "rates": {"method": "Transition-state theory for this one path, with no tunnelling or recrossing. It's capped where the step or its reverse would outrun the collisions of hard spheres 5 Å across. It's the forward rate alone, in the high-pressure limit, so a small molecule at a reactor's pressure can be far slower, and a surface far faster. The rates aren't checked against measurements, and an error of 10 kJ/mol changes one 8-fold at 300 °C. The methods share their entropies, whose error can be tenfold too, and isn't in the spread.", "200 °C": {"log10_of_the_rate_per_s": {"ωB97M-V": -21.6, "PBE0-D3(BJ)": -20.3, "r²SCAN-D4": -20.0, "ωB97M(2)": -22.2, "CCSD(T)": -22.2}, "spread_across_methods_in_powers_of_ten": 2.3, "in_ωB97M-V": {"set_by": "the saddle", "ΔH_kJ_per_mol": 315, "log10_of_the_prefactor_of_exp(−ΔH/RT)_per_s": 13.2}}, "300 °C": {"log10_of_the_rate_per_s": {"ωB97M-V": -15.5, "PBE0-D3(BJ)": -14.4, "r²SCAN-D4": -14.1, "ωB97M(2)": -15.9, "CCSD(T)": -15.9}, "spread_across_methods_in_powers_of_ten": 1.9, "in_ωB97M-V": {"set_by": "the saddle", "ΔH_kJ_per_mol": 315, "log10_of_the_prefactor_of_exp(−ΔH/RT)_per_s": 13.2}}, "400 °C": {"log10_of_the_rate_per_s": {"ωB97M-V": -11.1, "PBE0-D3(BJ)": -10.2, "r²SCAN-D4": -9.9, "ωB97M(2)": -11.5, "CCSD(T)": -11.5}, "spread_across_methods_in_powers_of_ten": 1.6, "in_ωB97M-V": {"set_by": "the saddle", "ΔH_kJ_per_mol": 315, "log10_of_the_prefactor_of_exp(−ΔH/RT)_per_s": 13.3}}}, "species": [{"species": "SiH3(OMe)", "name": "methoxysilane", "formula": "CH6OSi", "spin": "singlet", "starts_relaxed": {"by the learned potential": 16, "by DFT, until clearly higher": 1}, "in_PBE0-D3(BJ)": {"bonds_to_the_centre": [{"ligand": "H", "count": 2, "distances_Å": {"Si–H": 1.489}, "bond_order": 0.91, "relaxed_force_constant_N_per_m": 276, "ligand's_intrinsic_charge_e": -0.16}, {"ligand": "H", "count": 1, "distances_Å": {"Si–H": 1.479}, "bond_order": 0.95, "relaxed_force_constant_N_per_m": 291, "ligand's_intrinsic_charge_e": -0.13}, {"ligand": "OMe", "count": 1, "distances_Å": {"Si–O": 1.642}, "bond_order": 0.79, "relaxed_force_constant_N_per_m": 468, "ligand's_intrinsic_charge_e": -0.45}], "angles_degrees": {"H–Si–H": [108, 110], "H–Si–O": [107, 111]}, "centre's_charge_e": {"intrinsic": 0.91, "Bader": 2.86}, "dipole_moment_D": 1.08, "highest_filled_level_eV": -8.21, "orbital_gap_eV": 8.01, "zero_point_energy_kJ_per_mol": 175.9, "entropy_at_298_K_J_per_mol_K": 297, "strongest_harmonic_infrared_bands_[cm⁻¹,km/mol]": [[953, 134], [974, 188], [1150, 164], [2197, 238], [2254, 102]], "atoms_Å": "Si 0.000 0.000 0.000; H -0.521 1.389 -0.130; H 0.545 -0.158 1.377; H 1.055 -0.252 -1.005; C -2.361 -1.144 0.496; O -1.189 -1.097 -0.285; H -2.133 -1.347 1.548; H -2.991 -1.948 0.117; H -2.921 -0.204 0.435"}}, {"species": "SiH2", "name": "silylene", "formula": "H2Si", "spin": "singlet", "spins_tried": ["singlet", "triplet"], "starts_relaxed": {"by the learned potential": 14, "by DFT, until clearly higher": 6}, "in_PBE0-D3(BJ)": {"bonds_to_the_centre": [{"ligand": "H", "count": 2, "distances_Å": {"Si–H": 1.525}, "bond_order": 0.98, "relaxed_force_constant_N_per_m": 239, "ligand's_intrinsic_charge_e": -0.12}], "angles_degrees": {"H–Si–H": [91]}, "centre's_charge_e": {"intrinsic": 0.23, "Bader": 1.36}, "dipole_moment_D": 0.16, "highest_filled_level_eV": -6.89, "orbital_gap_eV": 3.77, "zero_point_energy_kJ_per_mol": 30.5, "entropy_at_298_K_J_per_mol_K": 208, "strongest_harmonic_infrared_bands_[cm⁻¹,km/mol]": [[1009, 74], [2042, 479]], "atoms_Å": "Si 0.000 0.000 0.000; H -1.239 -0.856 0.246; H 0.580 -1.053 -0.939"}}, {"species": "MeOH", "name": "methanol", "formula": "CH4O", "smiles": "CO", "spin": "singlet"}], "run_times": ["search over shapes, conformers and spins, with the learned potential OrbMol-v2, 3 runs (3 to 9 atoms): 11 to 38 s each on 4 vCPUs (AMD EPYC).", "PBE0-D3(BJ) relaxations and vibrations, in the DFT code, 3 runs (3 to 9 atoms): 14 to 23 s each on 4 vCPUs (AMD EPYC, Intel Xeon).", "single points in four functionals, with PBE0's charges and bond orders, in the DFT code, 4 runs (3 to 9 atoms): 11 to 47 s each on 4 vCPUs (AMD EPYC).", "CCSD(T) in a triple-zeta basis, and MP2 in a quadruple-zeta one, in the DFT code, 2 runs (9 atoms): 10 to 18 s each on 8 vCPUs (AMD EPYC).", "CCSD(T) in a triple-zeta basis, and MP2 in a quadruple-zeta one, in the DFT code, 2 runs (3 to 6 atoms): 5 s each on 4 vCPUs (AMD EPYC).", "search for the saddle point, with the learned potential OrbMol-v2 (9 atoms): 72 s on 4 vCPUs (AMD EPYC).", "PBE0-D3(BJ) saddle search and vibrations, in the DFT code (9 atoms): 66 s on 4 vCPUs (AMD EPYC)."]}